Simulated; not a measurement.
{"defect": "interstitial O", "place": "1.5 Å into the amorphous SiO₂ from interface 1, strained Si₀.₅Ge₀.₅(001) under SiO₂", "stack": "SiO₂ on strained Si₀.₅Ge₀.₅(001)", "series": ["interstitial O in a stack of SiO₂ on strained Si₀.₅Ge₀.₅(001), by its depth at interface 1, strained Si₀.₅Ge₀.₅(001) under SiO₂"], "model": "The clean cell has 208 atoms and is 10.9 × 10.9 Å in the plane. It repeats 18 Å of Si₀.₅Ge₀.₅ and 12 Å of amorphous SiO₂, with no vacuum. In the plane the Si₀.₅Ge₀.₅ has r²SCAN's lattice constant of Si (a = 5.444 Å). The alloy is ordered, but its atoms that bond to the film's anions are all Si, and so are those that bear H. Its band edges are those of a 16-atom cell, which in r²SCAN lay within 0.06 eV (about 10% of the gap) of the mean of six random 64-atom ones. The film is one small, fully bonded network of about 2.2 g/cm³, which stands in for the glass. The channel's atoms with one, two and three bonds to O number 2, 5 and 2 at interface 1, and 2, 5 and 0 at interface 2. The cell has the bonds of a model of SiO₂ on Si(001). That is one of 48 networks that were annealed by switching bonds under a model of springs, with six H atoms on chosen sorts of site. The learned potential PET-MAD relaxed the lowest, and r²SCAN chose among eight for a low energy, a clean gap, a small field in the channel and a usual density. The cell was aged until 47 anneals and pushes with PET-MAD proposed nothing that r²SCAN put 0.01 eV lower. r²SCAN then relaxed its atoms and its period. A real interface has many local structures, and this is only one. The disorder of so small a cell leaves a built-in field of about 0.5 V/nm in the film, in HSE06, which shifts its levels with depth.", "method": "Plane-wave PAW DFT in our DFT code, with waves that fade out about a cutoff of 510 eV and end at 561, the one k-point (¼, ¼, ¼) and 0.01 eV of Gaussian smearing. The meta-GGA r²SCAN and the screened hybrid HSE06 each relaxed all the atoms, at a fixed lattice. The learned potential PET-MAD, which knows no charge, relaxed 78 starts near this site and proposed 21 forms. Rough neutral single points, and then the relaxed states' orbitals, suggested which charges could be stable with the Fermi level between about -1.6 and 2.5 eV on HSE06's scale below. No charge past ±4 was tried, nor past ±2 in a cell that differs from the clean one only by an O atom or an added H. r²SCAN relaxed the likeliest forms, and some that were built by rule, with the charge +2, +1, 0, −1 or −2. In each charge that it held, it also relaxed any new form among the lowest two that another learned potential found from those forms and 32 or more distortions. That search had two rounds, whose starts and forms are counted together, repeats included. The second had more and other distortions, and handed up to twice as many forms to r²SCAN. A state had counted only by a dangling bond that the defect had made further out, so its charge and those beside it then had two more rounds of the search from distortions. HSE06 relaxed the lowest of them and further starts, with the charge +1, 0, −1 or −2. Each charge's lowest state was then solved again, in every functional, with a free spin and a search for lower electronic states. A charge counts only if it stays at the defect. Its periodic images are removed by this study's own solution of Komsa and Pasquarello's model, with a Gaussian charge and a fitted dipole between layers of calculated permittivity, lined up at the far atoms. As a check, HSE06 relaxed each state again in a cell of twice the area, without that search. A layer's band edges are calculated apart, in the same functional on a k-mesh, and lined up by the potential at its inner atoms. They are the bulk material's, and lack a thin layer's confinement, though a monolayer's are those of the lone sheet. A crystal's have r²SCAN's shift from spin–orbit coupling, which nothing else has, and a glass's lie in the tails of its bands. No energy has vibrations or temperature.", "known_errors": "Against 10 measured levels of dangling bonds at Si and SiC under SiO₂, HSE06 was 0.58 eV off on average (28% of the gap). That failed our check, as it did no better between like cases than predicting no change. On Si its +1/0 levels were on average 0.31 eV too low (28%), and its 0/−1 levels 0.13 eV too high (12%). On SiC those of a C adatom over a second-layer C, which may not be the measured centre, were 2.01 eV too high (62%). Against 46 measured levels of main-group defects in bulk crystals, placed in the middle of such stacks' channels, HSE06 gave a value for 43, and was 0.13 eV off on average (7% of the gap). That missed our marks, but beat predicting no change between like cases. Against 24 measured levels of transition metals placed likewise, HSE06 was 0.18 eV off on average (13% of the gap). That passed our check. Against 9 measured levels in insulators, which are less surely assigned, HSE06 gave a value for 7, and was 0.54 eV off on average (8% of the insulator's calculated gap), mostly too low. That missed our marks, but beat predicting no change between like cases. Against 36 measured valence offsets at insulators, HSE06 was 0.73 eV off on average (36% of their size), mostly too low. That missed our marks, but beat predicting no change between like cases. HSE06's isotropic hyperfine couplings were a median of 22% from 9 measured ones. That missed our marks, but beat predicting no change between like cases. This stack's HSE06 barrier for electrons from Si₀.₅Ge₀.₅ into amorphous SiO₂, as a mean over its interfaces, is 0.70 eV (23%) under one laboratory's measurement. A 4×4 k-mesh moved r²SCAN's formation energies of seven defects by up to 0.03 eV (about 1%) in a stack on Si that is 12 Å wide, and a Si vacancy's by 0.18 eV (about 5%) in one of 11 Å. The search for forms had one round unless the method says two, and it can miss a lower one, above all in a glass. After one round, a harder search put some charge over 0.1 eV lower in r²SCAN in 18 of 70 random defects, by 0.55 eV on average (19% of those formation energies) and up to 1.3. After two, a third round did so in 8 of 50 others, by 0.47 eV on average (23% of those formation energies) and up to 1.0. A state with fewer than two unpaired electrons had our DFT code's light search for lower electronic states, and its standard one lowered none of 180 such states. In 139 defects, VASP's r²SCAN levels on the same structures differed by 0.02 eV on average (0.8% of the first layer's HSE06 gap).", "notes": ["In HSE06's charge 0, −1 and −2 the added atom has pushed one of the stack's own over 2 Å away. The place given is the added atom's, and the trap may lie several Å from it.", "A cell of twice the area moves HSE06's energy of charge −2 by +0.16 eV, so the values aren't converged to better than that.", "The defect may have further levels in its own layer's wider gap, since a charge whose orbital lies in the bands of Si₀.₅Ge₀.₅ can't be kept on it here.", "At a level outside the gap of Si₀.₅Ge₀.₅, one of the two charges would in time give its carrier to those bands. It stays at the defect here, since this thin cell's gap is wider or its own atoms hold it."], "conventions": "Edges, levels and orbitals count from each functional's own valence edge of Si₀.₅Ge₀.₅, where that layer comes nearest to the defect. A formation energy has the Fermi level there, and exchanges atoms with O₂ molecules. Atoms keep their numbers in the clean stack. The near atoms' places count from the defect's centre, with z across the layers. Each is at its periodic image nearest that, so a bond may cross the cell's edge. An IAO charge is an atom's charge in our DFT code's intrinsic atomic orbitals. A distortion includes any shift of whole layers against each other, which so small a cell can exaggerate.", "band_edges_eV": {"HSE06": {"Si₀.₅Ge₀.₅": {"valence": 0.0, "conduction": 0.74}, "amorphous SiO₂": {"valence": -4.08, "conduction": 3.39}}, "HISS": {"Si₀.₅Ge₀.₅": {"valence": 0.0, "conduction": 0.98}, "amorphous SiO₂": {"valence": -4.62, "conduction": 3.92}}, "TASK": {"Si₀.₅Ge₀.₅": {"valence": 0.0, "conduction": 0.72}, "amorphous SiO₂": {"valence": -3.89, "conduction": 4.61}}, "r²SCAN": {"Si₀.₅Ge₀.₅": {"valence": 0.0, "conduction": 0.42}, "amorphous SiO₂": {"valence": -3.46, "conduction": 2.9}}, "G₀W₀ from HSE06, in the bulk crystal, on HSE06's scale, with no like correction to the defect's levels": {"known_error": "G₀W₀'s edges aren't shown to be better than the hybrids'. It has no vertex terms or vibrations, its gap of Si is 1.41 eV, or 26% over the 1.12 measured at room temperature, and a start from r²SCAN made seven crystals' gaps 6 to 15% narrower.", "Si₀.₅Ge₀.₅": {"valence": -0.55, "conduction": 0.43}}}, "lowest held charges as the Fermi level rises through the gap of Si₀.₅Ge₀.₅": {"HSE06": ["0"], "HISS": ["0"], "TASK": ["0"], "r²SCAN": ["0"]}, "charge_transition_levels": [{"charges": "0/−1", "eV": {"HSE06": 2.0, "HISS": 2.36, "TASK": 1.73, "r²SCAN": 1.59}, "against Si₀.₅Ge₀.₅": {"over the conduction edge": ["HSE06", "HISS", "TASK", "r²SCAN"]}, "in_HSE06": {"both_charges_can_be_the_lowest": false, "mass_weighted_distortion_angstrom_root_u": 10.6, "note": "The two charges differ in their bonds, so the distortion and any relaxation energy include that rebonding, which may have a barrier.", "from the edges of Si₀.₅Ge₀.₅, eV": {"over_valence": 2.0, "under_conduction": -1.26}, "from the edges of amorphous SiO₂, eV": {"over_valence": 6.08, "under_conduction": 1.39}, "at the fixed atoms of charge −1": {"vertical_level_eV": 0.3, "relaxation_energy_eV": 1.7}, "eV in a cell of twice the area": 1.96}}, {"charges": "0/−2", "eV": {"HSE06": 1.53, "HISS": 1.88, "TASK": 1.31, "r²SCAN": 1.13}, "against Si₀.₅Ge₀.₅": {"over the conduction edge": ["HSE06", "HISS", "TASK", "r²SCAN"]}, "in_HSE06": {"both_charges_can_be_the_lowest": true, "mass_weighted_distortion_angstrom_root_u": 13.2, "note": "The two charges differ in their bonds, so the distortion and any relaxation energy include that rebonding, which may have a barrier.", "from the edges of Si₀.₅Ge₀.₅, eV": {"over_valence": 1.53, "under_conduction": -0.79}, "from the edges of amorphous SiO₂, eV": {"over_valence": 5.61, "under_conduction": 1.86}, "eV in a cell of twice the area": 1.57}}, {"charges": "−1/−2", "eV": {"HSE06": 1.05, "HISS": 1.41, "TASK": 0.9, "r²SCAN": 0.68}, "against Si₀.₅Ge₀.₅": {"over the conduction edge": ["HSE06", "HISS", "TASK", "r²SCAN"]}, "in_HSE06": {"both_charges_can_be_the_lowest": false, "mass_weighted_distortion_angstrom_root_u": 3.7, "from the edges of Si₀.₅Ge₀.₅, eV": {"over_valence": 1.05, "under_conduction": -0.32}, "from the edges of amorphous SiO₂, eV": {"over_valence": 5.14, "under_conduction": 2.34}, "at the fixed atoms of charge −2": {"vertical_level_eV": 0.72, "relaxation_energy_eV": 0.33}, "eV in a cell of twice the area": 1.17}}], "U = E(q+1) + E(q−1) − 2E(q), in eV, by q": {"−1": {"HSE06": -0.95, "HISS": -0.95, "TASK": -0.83, "r²SCAN": -0.91}}, "charge_states": [{"charge": "0", "formation_energy_eV": {"HSE06": -4.4, "HISS": -4.82, "r²SCAN": -4.51}, "in_HSE06": {"net_spin_moment_mu_B": 0, "atoms": [{"atom": "O209", "bonds_angstrom": {"Si135": 1.631, "Si105": 1.646}, "bond_angles_degrees": [126.2], "iao_charge": -0.92}, {"atom": "Si100", "bonds_angstrom": {"H106": 1.486, "Si92": 2.302, "Ge93": 2.351, "Ge103": 2.404}, "bond_angles_degrees": [98.3, 105.0, 108.2, 108.4, 112.4, 123.0], "iao_charge": 0.14, "iao_charge_in_the_clean_stack": 0.06}, {"atom": "Si105", "bonds_angstrom": {"O174": 1.614, "O200": 1.633, "O209": 1.646, "Ge103": 2.319}, "bond_angles_degrees": [105.7, 106.0, 107.0, 112.5, 112.5, 112.6], "iao_charge": 1.44, "iao_charge_in_the_clean_stack": 1.06}, {"atom": "Ge103", "bonds_angstrom": {"Si105": 2.319, "Si96": 2.353, "Ge95": 2.402, "Si100": 2.404}, "bond_angles_degrees": [85.9, 102.1, 109.3, 111.8, 117.7, 128.4], "iao_charge": -0.19, "iao_charge_in_the_clean_stack": -0.24}, {"atom": "Si125", "bonds_angstrom": {"O174": 1.613, "O201": 1.615, "O191": 1.627, "O152": 1.638}, "bond_angles_degrees": [102.1, 104.6, 108.8, 113.2, 113.7, 114.0], "iao_charge": 1.84, "iao_charge_in_the_clean_stack": 1.51}, {"atom": "Si135", "bonds_angstrom": {"O169": 1.603, "O172": 1.618, "O206": 1.63, "O209": 1.631}, "bond_angles_degrees": [104.2, 106.0, 108.7, 111.0, 112.6, 114.5], "iao_charge": 1.84, "iao_charge_in_the_clean_stack": 1.84}, {"atom": "O174", "bonds_angstrom": {"Si125": 1.613, "Si105": 1.614}, "bond_angles_degrees": [137.7], "iao_charge": -0.93, "iao_charge_in_the_clean_stack": -0.91}], "new_bonds_angstrom": {"Si100–Ge103": 2.4, "Si105–O209": 1.65, "Si125–O174": 1.61, "Si135–O209": 1.63}, "broken_bonds_angstrom": {"Si100–Si105": 3.22, "Ge103–Si125": 4.09, "Si135–O174": 3.5}, "largest_move_of_a_host_atom_angstrom": {"within 5 Å": 2.89, "beyond": 0.51}, "included_correction_for_periodic_images_eV": 0.0, "near_atoms_angstrom": {"O209": [0.0, 0.0, 0.0], "Si135": [-0.36, 0.64, 1.45], "Si105": [0.06, -1.6, -0.37], "H106": [-2.18, -0.13, -1.4], "O206": [-1.01, -0.56, 2.33], "O200": [-1.24, -2.28, 0.36], "O174": [1.35, -2.21, 0.39], "O169": [0.99, 1.22, 2.11], "O172": [-1.35, 1.92, 1.4], "Si117": [-1.37, -2.11, 1.97], "O144": [2.24, 1.35, -1.87], "Si100": [-1.7, -0.41, -2.78], "Ge103": [0.11, -1.99, -2.65], "Si101": [1.2, 2.53, -2.37], "O171": [0.79, 3.49, -1.1], "Si122": [2.52, 1.5, 2.42], "O196": [3.71, -0.77, -1.12], "Ge93": [-0.49, 1.4, -3.69], "Si125": [2.1, -3.64, 0.51], "Si96": [2.0, -1.27, -3.84], "O191": [3.56, -3.31, -0.13], "O201": [2.16, -3.93, 2.1], "O152": [1.3, -4.87, -0.22], "Si92": [-3.37, -1.5, -3.93], "Ge95": [-0.5, -3.99, -3.84]}}, "change of HSE06's formation energy in a cell of twice the area, eV": 0.08, "higher_forms_without_the_electronic_search": {"HSE06": [{"eV_higher": 0.66, "net_spin_moment_mu_B": 0, "new_bonds_angstrom": {"Si100–O209": 1.64, "Si105–O209": 1.61}, "broken_bonds_angstrom": {"Si100–Si105": 2.9}}], "r²SCAN": [{"eV_higher": 0.61, "net_spin_moment_mu_B": 0, "new_bonds_angstrom": {"Si100–O209": 1.65, "Si105–O209": 1.61}, "broken_bonds_angstrom": {"Si100–Si105": 2.91}}, {"eV_higher": 1.42, "net_spin_moment_mu_B": 0, "new_bonds_angstrom": {"Si100–O209": 1.67, "Si105–Si117": 2.34, "Si105–O209": 1.62, "Si125–O200": 1.64}, "broken_bonds_angstrom": {"Si100–Si105": 3.01, "Ge103–Si105": 3.77, "Ge103–Si125": 3.12, "Si117–O200": 3.25}}, {"eV_higher": 2.43, "net_spin_moment_mu_B": 0, "new_bonds_angstrom": {"Si100–O174": 1.68, "Si100–O209": 1.67, "Si105–O208": 1.78, "Si105–O209": 1.6}, "broken_bonds_angstrom": {"Si92–Si100": 2.91, "Si100–Si105": 2.99, "Si105–O174": 3.56}}, {"eV_higher": 3.77, "net_spin_moment_mu_B": 0, "new_bonds_angstrom": {"Si101–O209": 1.6, "Si135–O209": 1.74}, "broken_bonds_angstrom": {"Si94–Si101": 3.57}}]}}, {"charge": "−1", "formation_energy_eV": {"HSE06": -2.4, "HISS": -2.46, "r²SCAN": -2.92}, "in_HSE06": {"net_spin_moment_mu_B": 1, "atoms": [{"atom": "O209", "bonds_angstrom": {"Si135": 1.614, "Si105": 1.686}, "bond_angles_degrees": [128.2], "iao_charge": -0.92}, {"atom": "Ge103", "bonds_angstrom": {"Si96": 2.315, "Ge95": 2.369, "Si105": 2.424}, "bond_angles_degrees": [105.6, 115.4, 120.0], "iao_charge": -0.2, "iao_charge_in_the_clean_stack": -0.24}, {"atom": "Si125", "bonds_angstrom": {"O174": 1.609, "O201": 1.629, "O191": 1.63, "O152": 1.647}, "bond_angles_degrees": [105.5, 106.1, 107.5, 108.2, 112.1, 116.9], "iao_charge": 1.8, "iao_charge_in_the_clean_stack": 1.51}, {"atom": "Si135", "bonds_angstrom": {"O169": 1.612, "O209": 1.614, "O172": 1.622, "O206": 1.629}, "bond_angles_degrees": [103.8, 107.6, 109.4, 109.9, 112.1, 114.1], "iao_charge": 1.84, "iao_charge_in_the_clean_stack": 1.84}, {"atom": "O174", "bonds_angstrom": {"Si125": 1.609, "Si105": 1.711}, "bond_angles_degrees": [138.5], "iao_charge": -0.94, "iao_charge_in_the_clean_stack": -0.91}], "new_bonds_angstrom": {"Si105–O209": 1.69, "Si125–O174": 1.61, "Si135–O209": 1.61}, "broken_bonds_angstrom": {"Ge103–Si125": 3.24, "Si135–O174": 3.33}, "largest_move_of_a_host_atom_angstrom": {"within 5 Å": 2.65, "beyond": 0.43}, "hirshfeld_spins": {"Ge103": 0.43, "Si100": 0.12}, "hyperfine_couplings_MHz": [{"atom": "Si100", "isotope": "Si-29", "isotropic": -233.1, "principal_values": [-260.9, -221.2, -217.3]}, {"atom": "Ge103", "isotope": "Ge-73", "isotropic": -31.7, "principal_values": [-81.2, -7.3, -6.6]}, {"atom": "Si105", "isotope": "Si-29", "isotropic": 11.3, "principal_values": [2.0, 14.6, 17.4]}, {"atom": "Si96", "isotope": "Si-29", "isotropic": 12.0, "principal_values": [10.6, 11.8, 13.6]}], "localised_orbitals": [{"eV": 0.42, "spin": "up", "filling": 1.0, "share_on_the_near_atoms": 0.59, "largest_shares": {"Ge103": 0.32, "Si100": 0.13, "Si105": 0.05}}], "included_correction_for_periodic_images_eV": 0.05, "near_atoms_angstrom": {"O209": [-0.08, 0.08, -0.07], "Si135": [-0.4, 0.65, 1.41], "Si105": [-0.2, -1.51, -0.62], "O174": [1.08, -2.12, 0.33], "O206": [-1.05, -0.56, 2.28], "O169": [0.95, 1.22, 2.07], "O200": [-1.41, -2.23, 0.26], "O172": [-1.4, 1.93, 1.42], "Si100": [-1.78, -0.35, -2.28], "H106": [-2.71, 0.53, -1.49], "Si117": [-1.44, -2.09, 1.87], "O144": [2.28, 1.34, -1.88], "Si101": [1.2, 2.5, -2.35], "Ge103": [0.85, -2.66, -2.47], "Si122": [2.49, 1.48, 2.38], "O171": [0.84, 3.49, -1.09], "Si125": [1.94, -3.48, 0.47], "O196": [3.81, -0.71, -1.13], "Si96": [2.13, -1.33, -3.87], "O191": [3.42, -3.19, -0.14], "O201": [2.09, -3.74, 2.07], "O152": [1.27, -4.85, -0.16], "Ge95": [-0.45, -4.03, -3.91]}}, "change of HSE06's formation energy in a cell of twice the area, eV": 0.04, "higher_forms_without_the_electronic_search": {"HSE06": [{"eV_higher": 2.02, "net_spin_moment_mu_B": 1, "new_bonds_angstrom": {"Si101–O209": 1.6, "Si135–O209": 1.72}, "broken_bonds_angstrom": {"Si94–Si101": 3.41}}], "r²SCAN": [{"eV_higher": 1.95, "net_spin_moment_mu_B": 1, "new_bonds_angstrom": {"Si101–O209": 1.61, "Si135–O209": 1.72}, "broken_bonds_angstrom": {"Si94–Si101": 3.41}}]}}, {"charge": "−2", "formation_energy_eV": {"HSE06": -1.34, "HISS": -1.06, "r²SCAN": -2.24}, "in_HSE06": {"net_spin_moment_mu_B": 0, "atoms": [{"atom": "O209", "bonds_angstrom": {"Si135": 1.605, "Si105": 1.713}, "bond_angles_degrees": [129.5], "iao_charge": -0.92}, {"atom": "Ge103", "bonds_angstrom": {"Si96": 2.323, "Ge95": 2.39, "Si105": 2.47}, "bond_angles_degrees": [98.8, 107.2, 109.9], "iao_charge": -0.38, "iao_charge_in_the_clean_stack": -0.24}, {"atom": "Si125", "bonds_angstrom": {"O174": 1.606, "O191": 1.634, "O201": 1.644, "O152": 1.652}, "bond_angles_degrees": [103.1, 104.1, 105.4, 109.1, 114.6, 118.8], "iao_charge": 1.77, "iao_charge_in_the_clean_stack": 1.51}, {"atom": "Si135", "bonds_angstrom": {"O209": 1.605, "O169": 1.617, "O172": 1.628, "O206": 1.629}, "bond_angles_degrees": [102.7, 108.4, 108.4, 110.5, 111.3, 115.4], "iao_charge": 1.83, "iao_charge_in_the_clean_stack": 1.84}, {"atom": "O174", "bonds_angstrom": {"Si125": 1.606, "Si105": 1.752}, "bond_angles_degrees": [135.6], "iao_charge": -0.94, "iao_charge_in_the_clean_stack": -0.91}], "new_bonds_angstrom": {"Si105–O209": 1.71, "Si125–O174": 1.61, "Si135–O209": 1.6}, "broken_bonds_angstrom": {"Ge103–Si125": 3.03, "Si135–O174": 3.29}, "largest_move_of_a_host_atom_angstrom": {"within 5 Å": 2.69, "beyond": 0.45}, "localised_orbitals": [{"eV": 0.91, "spin": "both", "filling": 1.0, "share_on_the_near_atoms": 0.59, "largest_shares": {"Ge103": 0.29, "Si100": 0.13, "Si105": 0.08}}], "included_correction_for_periodic_images_eV": 0.12, "near_atoms_angstrom": {"O209": [-0.05, 0.05, -0.09], "Si135": [-0.38, 0.61, 1.37], "Si105": [-0.16, -1.55, -0.69], "O174": [1.09, -2.15, 0.37], "O206": [-1.02, -0.6, 2.25], "O169": [0.95, 1.2, 2.07], "O200": [-1.38, -2.27, 0.23], "O172": [-1.4, 1.88, 1.41], "Si100": [-1.81, -0.36, -2.24], "Si117": [-1.4, -2.12, 1.83], "H106": [-2.77, 0.57, -1.54], "O144": [2.28, 1.35, -1.87], "Si101": [1.19, 2.5, -2.35], "O171": [0.82, 3.47, -1.07], "Si122": [2.49, 1.48, 2.36], "Ge103": [1.11, -2.87, -2.36], "O196": [3.79, -0.72, -1.12], "Si125": [1.96, -3.5, 0.48], "Si96": [2.07, -1.35, -3.83], "O191": [3.47, -3.21, -0.06], "O201": [2.12, -3.74, 2.1], "O152": [1.3, -4.92, -0.05], "Ge95": [-0.4, -3.94, -3.87]}}, "change of HSE06's formation energy in a cell of twice the area, eV": 0.16, "higher_forms_without_the_electronic_search": {"HSE06": [{"eV_higher": 1.6, "net_spin_moment_mu_B": 0, "new_bonds_angstrom": {"Si101–O209": 1.62, "Si135–O209": 1.7}, "broken_bonds_angstrom": {"Si94–Si101": 3.11}}], "r²SCAN": [{"eV_higher": 1.69, "net_spin_moment_mu_B": 0, "new_bonds_angstrom": {"Si101–O209": 1.63, "Si135–O209": 1.7}, "broken_bonds_angstrom": {"Si94–Si101": 3.12}}]}}], "to_add_to_HSE06's_formation_energies_eV": {"with O from amorphous SiO₂ that is in equilibrium with the element Si": 4.29}, "HSE06's levels beyond that range, without the electronic search, eV": {"+1/0": -2.72}, "charges_tried_and_not_held": {"r²SCAN": {"+2": "a hole lay in the stack's own filled states, wholly or in part"}}, "agreement_of_the_functionals": {"formation_energies_of_one_sign": "3 of 3"}, "run_times": ["r²SCAN relaxation in our DFT code (208 atoms): 57 s on 16 vCPUs (AMD EPYC).", "search of the defect's forms with the learned potential PET-MAD, 2 runs (209 atoms): 373 to 484 s each on 16 vCPUs (AMD EPYC).", "r²SCAN single point with a search for lower states in our DFT code (208 atoms): 113 s on 16 vCPUs (AMD EPYC).", "r²SCAN rough single points on the proposed forms in our DFT code, 6 runs (209 atoms): 55 to 211 s each on 16 vCPUs (AMD EPYC 9755, Intel Xeon, Intel Xeon 6975P-C).", "r²SCAN relaxation in our DFT code, 26 runs (208 to 209 atoms): 11 to 32 s each on one H100.", "relaxations with a learned potential, and not DFT, 11 runs (209 atoms): 5 to 10 s each on one shared H100.", "r²SCAN single point with a search for lower states in our DFT code, 7 runs (209 atoms): 11 to 41 s each on one H100.", "HSE06 relaxation in our DFT code (208 atoms): 292 s on 16 vCPUs (AMD EPYC).", "HSE06 single point with a search for lower states in our DFT code (208 atoms): 31 s on one H200.", "HSE06 relaxation in our DFT code, 10 runs (209 to 417 atoms): 15 to 82 s each on one H100.", "HSE06 single point with a search for lower states in our DFT code, 8 runs (209 atoms): 33 to 53 s each on one H100.", "HISS single point with a search for lower states in our DFT code, 4 runs (208 to 209 atoms): 49 to 68 s each on one H100.", "TASK single point with a search for lower states in our DFT code, 3 runs (209 atoms): 12 to 13 s each on one H100.", "TASK single point with a search for lower states in our DFT code (208 atoms): 99 s on 16 vCPUs (AMD EPYC).", "HSE06 relaxation in our DFT code (416 atoms): 37 s on one H200."]}